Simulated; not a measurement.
{"formula": "VMn2Ir", "space_group": "Fm-3m", "property": "relaxed structure and formation energy", "method": {"name": "r²SCAN", "program": "dft", "known_error": "On magnetic metals in our tests, it missed measured formation enthalpies by 0.08 eV per atom and volumes by 2% on average. Its competing phases and elements may have used any of our builds. Put on one zero, their energies agreed within 0.13 meV per atom in nine of ten, but about one magnetic run in fifty ended in another state."}, "notes": ["A learned potential took the relaxation's first steps, and DFT finished it. No distortion of lower symmetry was looked for, except any that an order of spins or orbitals brings, so the crystal may be unstable against one.", "The values with spin–orbit coupling rest on a further run, with no atom moved and the spins started along c. All the others leave it out.", "The hull is built from a list of measured and predicted phases of these elements, in the same method. Most of those were relaxed by a learned potential and then loosely by DFT, which in a few left the potential's cell as it was.", "In our tests the cohesive energies of 22 transition metals missed by 0.4 eV per atom on average, and a compound carries its elements' errors in proportion.", "The states at the Fermi level are averaged over about 0.1 eV.", "The formation energy is relative to bcc V, antiferromagnetic δ-Mn (lower in r²SCAN than its usual form) and fcc Ir.", "Our list of phases has no other structure of this formula, so none was compared.", "r²SCAN can give a metal moments that are too large, or that the real one lacks, and can choose the wrong order.", "r²SCAN's large moments on Mn made several metals' volumes over 5% too large in our tests."], "structure": {"cell": {"a": 6.038}, "sites": [["V", "4a", 0, 0, 0], ["Mn", "8c", 0.25, 0.25, 0.25], ["Ir", "4b", 0.5, 0.5, 0.5]], "relaxed_in": "r²SCAN", "before_relaxation": {"source": "a calculated one from the Alexandria database", "space_group": "Fm-3m", "cell": {"a": 5.994}, "sites": [["V", "4a", 0, 0, 0], ["Mn", "8c", 0.25, 0.25, 0.25], ["Ir", "4b", 0.5, 0.5, 0.5]]}}, "values": {"formation_energy_eV_per_atom": -0.436, "energy_above_hull_meV_per_atom": 0, "cohesive_energy_eV_per_atom": 5.0, "band_gap_eV": 0.0, "states_at_fermi_level_per_eV_per_atom": 0.52, "unenhanced_sommerfeld_coefficient_mJ_per_K2_per_mol_of_atoms": 1.22, "density_g_per_cm3": 10.65, "volume_Å3_per_atom": 13.76, "magnetic_order": "ferrimagnetic", "kind_of_order_is_decided_in_this_method": true, "net_moment_μB_per_formula_unit": 4.2, "formation_energy_with_spin_orbit_eV_per_atom": -0.435, "band_gap_with_spin_orbit_eV": 0.0, "states_at_fermi_level_with_spin_orbit_per_eV_per_atom": 0.49, "dimensions_of_bonding": 3, "is_polar": false, "nearest_neighbours_Å": {"Mn–Ir": 2.61, "V–Mn": 2.61}, "neighbours": {"V": "8 Mn at 2.61 Å and 6 Ir at 3.02 Å", "Mn": "4 V at 2.61 Å, 4 Ir at 2.61 Å and 6 Mn at 3.02 Å", "Ir": "8 Mn at 2.61 Å and 6 V at 3.02 Å"}, "lowest_mixture_of_other_formulas": [{"formula": "Mn3Ir", "space_group": "Pm-3m", "share_of_atoms": 0.667, "formation_energy_eV_per_atom": -0.363, "structure_is_by_analogy": true}, {"formula": "V3Ir", "space_group": "Pm-3n", "share_of_atoms": 0.333, "formation_energy_eV_per_atom": -0.563, "structure_is_from": "the Materials Project"}], "energy_above_that_mixture_meV_per_atom": -6}, "run_times": {"relaxation_and_ground_state": ["The learned potential PET-OMat, first guess at the structure, which DFT may not use (4 atoms): 7 s on 4 vCPUs (Intel Xeon).", "r²SCAN single point (4 atoms, 6×6×6 k-mesh, spin-polarised): 5 s on 4 vCPUs (AMD EPYC).", "r²SCAN relaxation (4 atoms, 9×9×9 k-mesh, spin-polarised, 6 steps): 5 s on 4 vCPUs (AMD EPYC).", "r²SCAN relaxation, 2 runs (spin-polarised): 11 s (4 atoms, 16×16×16 k-mesh, 4 steps) and 11 s (8 atoms, 392 k-points, 7 steps) on 16 vCPUs (AMD EPYC).", "r²SCAN single point, 9 runs (spin-polarised, light settings): from 4 s (4 atoms, 9×9×9 k-mesh) to 21 s (8 atoms, 512 k-points) on 4 vCPUs (Intel Xeon), summing to 93 s.", "r²SCAN single point (8 atoms, 864 k-points, spin-polarised): 8 s on 16 vCPUs (AMD EPYC).", "r²SCAN single point with band energies (4 atoms, 16×16×16 k-mesh, bands at 132 k-points, spin-polarised): 18 s on 4 vCPUs (Intel Xeon).", "r²SCAN single point with density of states (4 atoms, 14×14×14 k-mesh, spin-polarised): 13 s on 4 vCPUs (Intel Xeon).", "r²SCAN+SOC single point with density of states (4 atoms, 14×14×14 k-mesh): 29 s on 16 vCPUs (Intel Xeon).", "Together these used 25 vCPU-minutes."]}}